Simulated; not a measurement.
{"formula": "Cs3SbCl2F6", "space_group": "C2/m", "property": "band gap", "method": {"name": "HSE06, without phonons or spin–orbit coupling, but for the values that name the coupling", "program": "dft"}, "notes": ["The change that spin–orbit coupling makes to the gap is from HSE06 made self-consistent with it."], "values": {"band_gap_eV": 4.34, "gap_type": "direct", "valence_top_at": "Γ", "conduction_bottom_at": "Γ", "least_direct_gap_eV": 4.34, "band_gap_with_spin_orbit_eV": 4.31, "least_direct_gap_with_spin_orbit_eV": 4.31}, "structure": {"cell": {"a": 16.733, "b": 8.298, "c": 5.128, "beta": 90.97}, "sites": [["Cs", "2a", 0, 0, 0], ["Cs", "4f", 0.25, 0.25, 0.5], ["Sb", "2d", 0, 0.5, 0.5], ["Cl", "4i", 0.1967, 0, 0.0001], ["F", "4i", 0.3968, 0, 0.6486], ["F", "8j", 0.0352, 0.3356, 0.7319]], "relaxed_in": "r²SCAN", "starting_structure": "a calculated one from the Alexandria database"}, "ground_state": {"method": "r²SCAN", "program": "dft", "energy_above_hull_meV_per_atom": 56, "band_gap_eV": 3.49, "band_gap_with_spin_orbit_eV": 3.46, "magnetic_order": "none"}, "notes_on_the_results": {"on_the_method": {"known_error": "In our tests on ten ionic halides to which it gave 4 to 6 eV, HSE06 was 1.1 to 2.6 eV narrower than the measured band gap."}}, "run_times": {"this_property": ["HSE06 single point with band energies (12 atoms, 18 k-points, bands at 5 k-points): 21 s on 16 vCPUs (Intel Xeon).", "HSE06 single point (12 atoms, 12 k-points): 9 s on 16 vCPUs (Intel Xeon).", "HSE06+SOC single point (12 atoms, 12 k-points): 50 s on 16 vCPUs (Intel Xeon).", "Together these used 21 vCPU-minutes."]}}